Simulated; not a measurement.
{"formula": "C2H8CdN4O8Re2S2", "space_group": "P2_1/c", "property": "electric field gradients and quadrupole couplings", "method": {"name": "r²SCAN+rVV10", "program": "dft", "known_error": "In our tests on 74 crystals, 83 quadrupole couplings of various elements lay typically 10% from the measured ones, and within 25% four times in five, though small ones can be far off."}, "notes": ["The gradients are for atoms at rest. Vzz is the tensor's principal value of largest size. A coupling is the size of eQVzz/h, for the isotope's tabulated quadrupole moment Q (Stone, IAEA, INDC(NDS)-0833, 2021). A site's number counts its element's sites in the structure's order. The gradients are calculated with harder PAW data than usual, which can change the gradients at elements other than Re by about a tenth.", "Spin–orbit coupling is left out, which can move the gradients at and beside Re. In our tests it moved some heavy elements' by next to nothing, and Bi's in Bi₂Se₃ by over half.", "Our tests had no ²H, and no ¹⁴N in a molecule. Where water or a CH₃, NH₃ or NH₄ group turns, a measured coupling is an average, and can be far smaller.", "The remaining notes are on the crystal's structure and ground state.", "The gap in r²SCAN+rVV10 is typically 20 to 30% too narrow, by our tests."], "caution": "Some of these results are doubtful; see the notes after them.", "structure": {"cell": {"a": 5.99, "b": 11.084, "c": 10.086, "beta": 97.58}, "sites": [["Cd", "2a", 0, 0, 0], ["Re", "4e", 0.4722, 0.2755, 0.4284], ["C", "4e", 0.0878, 0.0302, 0.69], ["O", "4e", 0.1995, 0.1798, 0.9488], ["O", "4e", 0.3364, 0.6163, 0.5046], ["O", "4e", 0.4981, 0.7489, 0.7368], ["O", "4e", 0.4684, 0.6417, 0.9875], ["N", "4e", -0.0159, 0.6238, 0.8848], ["N", "4e", 0.3051, 0.4969, 0.2111], ["H", "4e", 0.1203, 0.1796, 0.5728], ["H", "4e", 0.1508, 0.6426, 0.8967], ["H", "4e", 0.3526, 0.5755, 0.2573], ["H", "4e", 0.4165, 0.0454, 0.659], ["S", "4e", 0.1076, 0.0575, 0.2414]], "relaxed_in": "r²SCAN+rVV10", "starting_structure": "a measured one from the Crystallography Open Database"}, "values": {"sites": {"Cd": {"Vzz_1e21_V_per_m2": -17.2, "asymmetry": 0.29}, "Re": {"Vzz_1e21_V_per_m2": -6.81, "asymmetry": 0.91, "Vzz_axis": "at 39° to its shortest bond (to O)", "isotope": "187Re", "quadrupole_coupling_size_MHz": 320, "highest_NQR_line_MHz": 85.8}, "C": {"Vzz_1e21_V_per_m2": 4.0, "asymmetry": 0.01}, "O1": {"Vzz_1e21_V_per_m2": 3.7, "asymmetry": 0.34, "isotope": "17O", "quadrupole_coupling_size_MHz": 2.29, "highest_NQR_line_MHz": 0.672}, "O2": {"Vzz_1e21_V_per_m2": 3.74, "asymmetry": 0.24, "isotope": "17O", "quadrupole_coupling_size_MHz": 2.31, "highest_NQR_line_MHz": 0.686}, "O3": {"Vzz_1e21_V_per_m2": 2.32, "asymmetry": 0.37, "isotope": "17O", "quadrupole_coupling_size_MHz": 1.44, "highest_NQR_line_MHz": 0.421}, "O4": {"Vzz_1e21_V_per_m2": 2.77, "asymmetry": 0.65, "isotope": "17O", "quadrupole_coupling_size_MHz": 1.71, "highest_NQR_line_MHz": 0.48}, "N1": {"Vzz_1e21_V_per_m2": -6.7, "asymmetry": 0.36, "isotope": "14N", "quadrupole_coupling_size_MHz": 3.31, "highest_NQR_line_MHz": 2.78}, "N2": {"Vzz_1e21_V_per_m2": -6.57, "asymmetry": 0.4, "isotope": "14N", "quadrupole_coupling_size_MHz": 3.25, "highest_NQR_line_MHz": 2.76}, "H1": {"Vzz_1e21_V_per_m2": 3.4, "asymmetry": 0.17, "isotope": "2H", "quadrupole_coupling_size_MHz": 0.235, "highest_NQR_line_MHz": 0.186}, "H2": {"Vzz_1e21_V_per_m2": 3.33, "asymmetry": 0.19, "isotope": "2H", "quadrupole_coupling_size_MHz": 0.23, "highest_NQR_line_MHz": 0.183}, "H3": {"Vzz_1e21_V_per_m2": 3.4, "asymmetry": 0.16, "isotope": "2H", "quadrupole_coupling_size_MHz": 0.235, "highest_NQR_line_MHz": 0.186}, "H4": {"Vzz_1e21_V_per_m2": 3.2, "asymmetry": 0.18, "isotope": "2H", "quadrupole_coupling_size_MHz": 0.221, "highest_NQR_line_MHz": 0.176}, "S": {"Vzz_1e21_V_per_m2": 21.5, "asymmetry": 0.86, "isotope": "33S", "quadrupole_coupling_size_MHz": 36.2, "highest_NQR_line_MHz": 20.2}}}, "ground_state": {"method": "r²SCAN+rVV10", "program": "dft", "energy_above_hull_meV_per_atom": 103, "magnetic_order": "none"}, "notes_on_the_results": {"notes": ["By Löwdin's projections, Re's d orbitals hold 4.60 electrons, and dxy + dx²−y² − (dxz + dyz)/2 − dz² is −0.01, with z along the axis of Vzz. These counts move charge from anions to cations, so they compare only between sites with like neighbours, and to about 0.03 electron. A positive imbalance makes Vzz more positive, but uneven p orbitals, which aren't counted, often outweigh it.", "Where the asymmetry is near 1, Vzz's sign and axis say little.", "The remaining notes are on the crystal's structure and ground state.", "Its volume ends 6% smaller than in the measured structure from which it began. The calculation leaves out thermal and zero-point expansion."]}, "run_times": {"this_property": ["r²SCAN+rVV10 single point with electric field gradients (54 atoms, 60 k-points, 800 eV cutoff): 63 s on 16 vCPUs (AMD EPYC).", "r²SCAN+rVV10 single point (54 atoms, 60 k-points): 65 s on 16 vCPUs (Intel Xeon).", "Together these used 34 vCPU-minutes."]}}